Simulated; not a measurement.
{"formula": "LaGaOS2", "space_group": "Pbcm", "property": "electric field gradients and quadrupole couplings", "method": {"name": "r²SCAN", "program": "dft", "known_error": "In our tests on 74 crystals, 83 quadrupole couplings of various elements lay typically 10% from the measured ones, and within 25% four times in five, though small ones can be far off."}, "notes": ["The gradients are for atoms at rest. Vzz is the tensor's principal value of largest size. A coupling is the size of eQVzz/h, for the isotope's tabulated quadrupole moment Q (Stone, IAEA, INDC(NDS)-0833, 2021). A site's number counts its element's sites in the structure's order.", "The remaining notes are on the crystal's structure and ground state.", "A real form can lie above another if it is made at high pressure or temperature. DFT can also misrank two forms, as r²SCAN puts rutile above anatase, and hcp Co above bcc.", "The gap in r²SCAN is typically 20 to 30% too narrow, by our tests."], "caution": "Some of these results are doubtful; see the notes after them.", "values": {"sites": {"La": {"Vzz_1e21_V_per_m2": -10.2, "asymmetry": 0.31, "isotope": "139La", "quadrupole_coupling_size_MHz": 50.6, "highest_NQR_line_MHz": 10.7}, "Ga": {"Vzz_1e21_V_per_m2": -4.77, "asymmetry": 0.99, "isotope": "69Ga", "quadrupole_coupling_size_MHz": 19.7, "highest_NQR_line_MHz": 11.4}, "O": {"Vzz_1e21_V_per_m2": 5.56, "asymmetry": 0.49, "isotope": "17O", "quadrupole_coupling_size_MHz": 3.44, "highest_NQR_line_MHz": 0.99}, "S1": {"Vzz_1e21_V_per_m2": 9.28, "asymmetry": 0.16, "isotope": "33S", "quadrupole_coupling_size_MHz": 15.6, "highest_NQR_line_MHz": 7.82}, "S2": {"Vzz_1e21_V_per_m2": 8.19, "asymmetry": 0.16, "isotope": "33S", "quadrupole_coupling_size_MHz": 13.7, "highest_NQR_line_MHz": 6.9}}}, "structure": {"cell": {"a": 5.791, "b": 11.51, "c": 5.574}, "sites": [["La", "4d", 0.1501, 0.1075, 0.25], ["Ga", "4d", 0.4815, 0.8351, 0.25], ["O", "4c", 0.3758, 0.25, 0], ["S", "4d", 0.0999, 0.8452, 0.25], ["S", "4d", 0.3427, 0.5096, 0.25]], "relaxed_in": "r²SCAN", "starting_structure": "a calculated one from the Materials Project"}, "ground_state": {"method": "r²SCAN", "program": "dft", "energy_above_hull_meV_per_atom": 13, "magnetic_order": "none"}, "notes_on_the_results": {"notes": ["By Löwdin's projections, Ga's p orbital along the axis of Vzz holds 0.58 electrons, and the two across it 0.48 each on average. These counts move charge from anions to cations, so they compare only between sites with like neighbours, and to about 0.03 electron. In our tests an imbalance of under 0.2 electron followed the gradient poorly.", "Where the asymmetry is near 1, Vzz's sign and axis say little.", "The remaining notes are on the crystal's structure and ground state.", "The crystal lies 13 meV per atom above another structure of this formula, one built by analogy with a form of LaGaOSe₂, in space group Pca2_1."]}, "run_times": {"this_property": ["r²SCAN single point with electric field gradients (20 atoms, 100 k-points): 24 s on 4 vCPUs (AMD EPYC).", "r²SCAN single point (20 atoms, 100 k-points): 35 s on 4 vCPUs (AMD EPYC).", "Together these used 3.9 vCPU-minutes."]}}